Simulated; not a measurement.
{"formula": "SrCaSe2", "space_group": "P4/nmm", "property": "point defect", "of": {"defect": "Se vacancy", "site": ["Se", "2c", 0.25, 0.25, 0.3809]}, "method": {"name": "DD-RSH-CAM supercell at one k-point, with the atoms held where r²SCAN+rVV10 left them after a search in PBEsol, and corrected for its size", "program": "VASP 6.6.1, with our DFT code for the band gap and the permittivities, and pydefect 0.10.1 for the correction", "known_error": "Seven anion vacancies' levels were 0.2 eV from measured ones on average."}, "notes": ["The remaining notes are on the crystal's structure and ground state.", "The gap in r²SCAN+rVV10 is typically 20 to 30% too narrow, by our tests."], "caution": "Some of these results are doubtful; see the notes after them.", "values": {"host_band_gap_eV": 3.62, "stable_charges": [2, 1, 0], "further_charges_may_be_stable": true, "transition_levels": [{"charges": "+2/+1", "above_valence_band_eV": 1.99, "below_conduction_band_eV": 1.63}, {"charges": "+1/0", "above_valence_band_eV": 2.94, "below_conduction_band_eV": 0.69}]}, "structure": {"origin_choice": 2, "cell": {"a": 4.31, "c": 12.135}, "sites": [["Sr", "2c", 0.25, 0.25, 0.1284], ["Ca", "2c", 0.25, 0.25, 0.6216], ["Se", "2c", 0.25, 0.25, 0.3809], ["Se", "2c", 0.25, 0.25, 0.8688]], "relaxed_in": "r²SCAN+rVV10", "starting_structure": "a calculated one from the Open Quantum Materials Database"}, "ground_state": {"method": "r²SCAN+rVV10", "program": "our DFT code", "energy_above_hull_meV_per_atom": 20, "magnetic_order": "none"}, "notes_on_the_results": {"notes": ["Charges from +2 to 0 were calculated, in a supercell of 48 atoms whose images lie 9.6 Å apart. There, at one mean-value k-point, away from Γ, VASP relaxed eight defect structures with PBEsol, and then, with r²SCAN+rVV10, the best at each charge that the defect held. A relaxation stops, often at its first step in the second functional, once it is predicted to gain under 4 meV more in the first or 8 meV in the second, and that gain is counted. One that runs out of steps may have up to 50 meV left. The size correction (after Kumagai and Oba) uses a static permittivity of 10.7 to 11.3 by axis. Of two sites it is on the one that is lowest at a charge of +2, by 0.44 eV in PBEsol. Its other charges were started only there, and on another site its levels may differ.", "VASP then ran DD-RSH-CAM on three of the defect's structures and on the perfect cell, with the atoms held. Those are the states that were stable in r²SCAN or might become so, and the hybrid hasn't tested any other charge. The valence-band top is the perfect cell's highest level, moved by r²SCAN's step from its k-point to the true top, and the gap of 3.6 eV is DD-RSH-CAM's by our DFT code. DD-RSH-CAM's share of exact exchange falls from 100% at short range to 20% at long range, which is the inverse of the crystal's electronic permittivity, and is half way between at 0.4 Å.", "As the Fermi level rises through the gap, the defect's charge goes from +2 to +1, then 0. (+2/+1) lies 1.99 eV above the valence-band top and 1.63 eV below the conduction-band bottom. (+1/0) lies 2.94 eV above the valence-band top and 0.69 eV below the conduction-band bottom. No negative state was found to be stable in the gap.", "Counting from the valence-band top, the study from r²SCAN+rVV10's energies, in HSE06's gap of 3.0 eV, has (+2/+1) at 1.45 eV; (+1/0) at 2.49 eV. That puts (+2/+1) 1.55 eV and (+1/0) 0.50 eV below HSE06's conduction-band bottom.", "At a charge of +2, its 5 nearest Ca (at first 2.92 to 3.05 Å away) move about 0.25 Å outwards, and its nearest Sr (at first 3.06 Å away) moves about 0.2 Å outwards. At a charge of +1, with one unpaired electron and 62% of the atoms' spin on one Sr, five Ca and one Se, its 5 nearest Ca (at first 2.92 to 3.05 Å away) move about 0.1 Å outwards, and its nearest Sr (at first 3.06 Å away) moves by under 0.05 Å on average. At a charge of 0, its 5 nearest Ca (at first 2.92 to 3.05 Å away) move by under 0.05 Å on average, and its nearest Sr (at first 3.06 Å away) moves about 0.1 Å inwards.", "No run was made at a negative charge, since the search stops where PBEsol shows no level of the defect's own for more electrons, so such a state isn't ruled out.", "The remaining notes are on the crystal's structure and ground state.", "Another structure of this formula, one from Alexandria in space group R-3m, lies 10 meV per atom below the crystal."]}, "run_times": {"this_property": ["Our DFT code, r²SCAN DFPT permittivity and Born charges with their ground state (8 atoms, 100 k-points, further k-points of its own for the field's response): 14 s on 16 vCPUs (AMD EPYC).", "Our DFT code, RPA@r²SCAN dielectric matrix at one q-point with its ground state (8 atoms, 4 k-points, 941 empty bands, 150 eV screening cutoff): 25 s on 16 vCPUs (Intel Xeon).", "Our DFT code, DD-RSH-CAM single point (8 atoms, 50 k-points): 23 s on 16 vCPUs (AMD EPYC).", "Our DFT code, DD-RSH-CAM's screened stand-in single point with band energies (8 atoms, 50 k-points, bands at 2 k-points): 75 s on 16 vCPUs (Intel Xeon).", "Our DFT code, r²SCAN single point, 2 runs (8 atoms): 6 s (50 k-points) and 8 s (243 k-points) on 4 vCPUs (AMD EPYC).", "Our DFT code, r²SCAN single point with band energies, 4 runs (8 atoms): from 6 s (50 k-points, bands at 5 k-points) to 13 s (50 k-points, bands at 40 k-points) on 4 vCPUs (AMD EPYC), summing to 35 s.", "Our DFT code, HSE06 single point with band energies (8 atoms, 50 k-points, bands at 2 k-points): 43 s on 16 vCPUs (AMD EPYC).", "Our DFT code, r²SCAN DFPT Γ-point phonons, permittivity and Born charges with their ground state (8 atoms, 100 k-points, further k-points of its own for the field's response): 31 s on 16 vCPUs (AMD EPYC).", "pydefect, finite-size charge corrections, 9 runs: 2 to 3 s each on 4 vCPUs, summing to 20 s.", "Its runs, timed or not, include those on the perfect crystal, and the semilocal search for the defect's structures."]}}